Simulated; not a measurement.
{"formula": "Y3Au2Ga3", "space_group": "Cmcm", "property": "Mössbauer parameters", "of": {"nucleus": "197Au"}, "method": {"name": "r²SCAN", "program": "dft", "known_error": "Those of linear gold(I) were 11 to 38% too small, and those of square-planar gold(III) up to 1.9 mm/s off, most of all where the measured one is near zero."}, "notes": ["Spin–orbit coupling is left out, which can move the gradients at and beside Au. In our tests it moved some heavy elements' by next to nothing, and Bi's in Bi₂Se₃ by over half.", "The line was fitted to shifts from −1.47 to +2.45 mm/s, so one outside that range may be further off."], "structure": {"cell": {"a": 4.409, "b": 10.595, "c": 14.665}, "sites": [["Y", "4c", 0, 0.136, 0.25], ["Y", "8f", 0, 0.4067, 0.1089], ["Au", "8f", 0, 0.3023, 0.6046], ["Ga", "4c", 0, 0.8492, 0.25], ["Ga", "8f", 0, 0.1118, 0.0359]], "relaxed_in": "r²SCAN", "starting_structure": "a calculated one from the Alexandria database"}, "values": {"sites": {"Au": {"isomer_shift_mm_per_s": null, "quadrupole_splitting_mm_per_s": 2.28, "Vzz_1e21_V_per_m2": 21.4, "asymmetry": 0.09, "Vzz_axis": "towards a neighbouring Ga"}}}, "ground_state": {"method": "r²SCAN", "program": "dft", "energy_above_hull_meV_per_atom": 20, "magnetic_order": "none"}, "notes_on_the_results": {"notes": ["The parameters are for atoms at rest. Velocities are for the γ ray of 77.3 keV. The splitting has the sign of eQVzz, for the ground level's tabulated quadrupole moment Q of +547 mb (Stone, IAEA, INDC(NDS)-0833, 2021).", "At Au the isomer shift comes out as +4.59 mm/s.", "By Löwdin's projections in the DFT code, Au's d orbitals hold 9.51 electrons, and dxy + dx²−y² − (dxz + dyz)/2 − dz² is −0.03, with z along the axis of Vzz. These counts move charge from anions to cations, so they compare only between sites with like neighbours, and to about 0.03 electron. A positive imbalance makes Vzz more positive, but uneven p orbitals, which aren't counted, often outweigh it.", "The isomer shift is against a source in Pt, from the density at the nucleus by a straight line that is fitted to the measured shifts of 12 sites. It misses those by nearly a fifth of their range, so the shift isn't given as a value."]}, "run_times": {"this_property": ["r²SCAN single point with electric field gradients (16 atoms, 648 k-points): 93 s on 4 vCPUs (Intel Xeon).", "r²SCAN single point with electric field gradients on a coarser k-mesh as a check (16 atoms, 288 k-points): 94 s on 4 vCPUs (Intel Xeon).", "r²SCAN single point (16 atoms, 288 k-points): 22 s on 16 vCPUs (AMD EPYC).", "Together these used 18 vCPU-minutes."]}}